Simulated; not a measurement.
{"formula": "CuSiO3·H2O", "space_group": "R-3", "property": "the elastic constants, and the bulk, shear and Young's moduli, in HSE06+D3", "method": {"name": "small strains in HSE06, starting from the crystal as relaxed in HSE06+D3", "program": "dft", "run_in": "HSE06+D3", "as_run": ["The DFT code strained the relaxed crystal in HSE06+D3. Its stresses aren't corrected for its coarse k-mesh, since we make no such correction for a magnetic insulator."], "in_general": "The crystal is relaxed in HSE06, with D3 dispersion if its ground state is in HSE06+D3 or has layers, chains or molecules, and strained slightly along each independent direction, in its magnetic order. Each cell's atoms are relaxed on a coarse k-mesh, and r²SCAN's change of stress on a fine one corrects for that, except in magnetic, correlated or nearly gapless insulators. The moduli are Hill's means at 0 K. The DFT code relaxes the crystal and each strained cell's atoms, and gives the stresses. Our own scripts combine them and fit the constants."}, "notes": ["The DFT code strained the relaxed crystal in HSE06+D3. Its stresses aren't corrected for its coarse k-mesh, since we make no such correction for a magnetic insulator."], "structure": {"cell": {"a": 14.516, "c": 7.712}, "sites": [["Cu", "18f", 0.0022, 0.4059, 0.4349], ["H", "18f", 0.0285, 0.1513, 0.9553], ["H", "18f", 0.0611, 0.8874, 0.1921], ["Si", "18f", 0.0409, 0.8244, 0.5416], ["O", "18f", 0.0184, 0.7191, 0.4367], ["O", "18f", 0.0436, 0.8631, 0.0728], ["O", "18f", 0.0666, 0.5586, 0.3823], ["O", "18f", 0.0719, 0.1797, 0.4145]], "relaxed_in": "HSE06+D3", "starting_structure": "a measured one from the Crystallography Open Database"}, "values": {"bulk_modulus_in_HSE06+D3_in_GPa": 101, "shear_modulus_in_HSE06+D3_in_GPa": 46, "Young's_modulus_in_HSE06+D3_in_GPa": 119}, "notes_on_the_results": {"notes": ["Elastic constants in GPa (atoms relaxed under strains of about 1%, x along a and y in the plane of a and b, averaged over magnetic domains): C₁₁ = 164, C₁₂ = 75.4, C₁₃ = 62.0, C₃₃ = 180, C₄₄ = 45.5, C₁₄ = 11.8, C₁₅ = 6.2.", "A polycrystal, by Hill's mean: bulk modulus 101 GPa, shear modulus 45.5 GPa, Young's modulus 119 GPa, Poisson's ratio 0.30."]}, "run_times": {"this_calculation": ["HSE06+D3 relaxation in a fixed cell for the elastic constants, 13 runs (48 atoms, 18 k-points, spin-polarised): from 1.7 min (6 steps) to 3.8 min (7 steps) on 32 vCPUs, summing to 34 min."]}}